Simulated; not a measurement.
{"property": "hyperfine couplings of a paramagnetic defect, as ESR and ENDOR would see them", "host": "diamond", "formula": "C", "defect": "Ru on a site of C", "symbol": "Ru_C", "charge": -1, "spin_S": "1/2", "method": "Every coupling is calculated by DFT, and not measured, in the plane-wave PAW program VASP 6.6.1 (a patched build), with the tensors as in Szász, Hornos, Marsman and Gali (Phys. Rev. B 88, 075202). Each is under its method's name: the screened hybrid HSE06; DD-PBE0, an unscreened hybrid with a share of 1/ε∞ = 0.173 of exact exchange (with ε∞ from r²SCAN in our DFT code); the meta-GGA r²SCAN; or the GGA PBEsol. With less exact exchange a trapped carrier tends to spread further. The cell has 216 sites, on r²SCAN's lattice from our DFT code, with the Γ point alone, a cutoff of 400 eV and the PAW files C and Ru_sv_GW. The starting structure and the spin came from an earlier search over sites, shapes and spins, in r²SCAN and HSE06 in our DFT code. HSE06 relaxed it at that spin, aiming at forces under 0.05 eV/Å. Each method was then made self-consistent at that one structure and spin, from HSE06's orbitals. The contact term includes VASP's perturbative term for the core's polarisation at C and Ru, which VASP finds with a GGA's potential in every method. The calculation is scalar-relativistic, with no spin–orbit coupling, and so has no g shift and no orbital term. It has no vibrations either. Nuclear spins, moments and abundances are from EasySpin's table, after Stone (IAEA INDC(NDS)-0658 and 0650).", "lab_check": "For transition-metal guests' own nuclei, the method missed its check against 28 measured couplings: HSE06's median error in a coupling's size was 39%, with 8 within 30%. DD-PBE0's was 39%, r²SCAN's 51% and PBEsol's 48%. Even the 16 d³ and d⁵ ions of V to Fe, which have little orbital moment, were all too small in size in HSE06, by 30 to 57%. The 5 d⁷ and d⁸ ions of Co, Ni and Cu, whose orbital term is left out, were all too large, by 15 to 216%. For nuclei other than transition-metal guests' own, the method passed its check against 73 measured couplings of 45 centres: HSE06's median error in a coupling's size was 7%, with 65 within 30%. DD-PBE0's was 7%, r²SCAN's 10% and PBEsol's 19%. HSE06's median error in 16 measured quadrupole couplings' sizes was 8%, and 58 of 71 centres had the point group of their source's model. Signs weren't checked, and many of the measured values were read from abstracts or from others' tables. Another 8 measured centres have no finished calculation.", "known_error": "In tests in HSE06 on a few centres, the largest coupling of the atom with the most spin changed by up to 7% in a cell twice as large (5 centres, in SiC, AlN, Si₃N₄ and HfO₂), by up to 3% with a higher cutoff and finer grids (9 centres), and by under 1% when relaxed further (10). In the first two of those tests, weaker couplings changed by up to 11% and 6%. All of those were at the Γ point. For five more centres in smaller cells of InGaZnO₄, In₂O₃ and ZnO, three of them at a mean-value point, the higher cutoff and finer grids changed none by over 4%. In narrower gaps the spin reaches further, and the errors are larger: for Se⁺ in Si, in PBEsol, 512 sites on a mesh changed the nearest Si's coupling by about 20%, and a weaker one by over a factor of two. Each PAW file was tested on a few small radicals or free ions, against all-electron X2C in PySCF in the same functional, with the coupling's operator by our own code. Each isotope below has VASP's error in a for the worst test with s-like spin, and for the worst with pure p or d spin, whose a comes from polarisation alone, where there was such a test. Those errors are percentages of the all-electron HSE06 value, and a positive one lies on the side away from zero. With p or d spin, much of r²SCAN's and PBEsol's difference from HSE06 in a is this error in the core's treatment, so b and the atoms' spins compare the functionals more fairly. The field gradients weren't tested in that way. Quadrupole couplings of B, Zn, Ga, Ge and In may be somewhat off. Searching 47 defects again, with three times the random moves, found a state that was over 0.1 eV lower at 5 of their 154 stable charges (3%), all in oxides.", "definitions": "Couplings are for H = S·A·I, with the state's whole spin S, and include the sign of the isotope's magnetic moment. The isotropic part a is the contact term. The axial part b is half of the dipolar principal value of largest size, so an axial tensor has a + 2b along its axis and a − b across it. At g = 2, 28.0 MHz splits a line by 1 mT. Vzz is the electric field gradient's principal value of largest size, and η is |Vxx − Vyy|/|Vzz|. In the methods other than HSE06, b and Vzz are from the principal values whose axes lie nearest to HSE06's. An atom's spin is the net spin, in electrons, of all the space that is nearer to it than to any other atom, so a vacancy's is shared among its neighbours. The parts by angular momentum are those within its PAW sphere, which misses much of a diffuse orbital and can take in some of a neighbour's. Places are in Å from the defect's middle. They and the axes are in the Cartesian frame of the primitive cell below. A small v is a vacancy.", "notes": ["Spin lies in the d shell of Ru. Except in high-spin d⁵ and octahedral d³, the missing orbital term can change its couplings by up to a factor of three, or even their sign.", "A list of an atom's neighbours stops at twelve, so more can lie within its range of lengths.", "The quadrupole coupling of Ru may be somewhat off, through its PAW file."], "structure_in_HSE06": {"in_words": "One Ru lies on a 4-fold site of C, with 12 C at 1.81 to 2.58 Å.", "atoms_as_element_x_y_z_spin": ["Ru 0.00 0.00 0.00 0.32", "C -1.05 1.05 -1.04 0.22", "C 1.12 0.92 1.13 0.03", "C -0.92 -1.12 1.13 0.03", "C 1.13 -1.13 -0.91 0.03"]}, "spin_on_all_atoms_by_element": {"HSE06": {"C": 0.68, "Ru": 0.32}, "DD-PBE0": {"C": 0.7, "Ru": 0.3}, "r²SCAN": {"C": 0.74, "Ru": 0.26}, "PBEsol": {"C": 0.77, "Ru": 0.24}}, "isotopes": {"¹⁰¹Ru": {"I": "5/2", "γ/2π_MHz/T": -2.195, "Q_barn": 0.46, "natural_abundance_percent": 17.06, "tests_on_radicals": {"with pure d spin": {"all_electron_a_in_HSE06_MHz": 149, "VASP's_error_percent": {"HSE06": 1, "r²SCAN": 4, "PBEsol": 0}}}}, "¹³C": {"I": "1/2", "γ/2π_MHz/T": 10.708, "natural_abundance_percent": 1.07, "tests_on_radicals": {"with s-like spin": {"all_electron_a_in_HSE06_MHz": 288, "VASP's_error_percent": {"HSE06": 1, "r²SCAN": 9, "PBEsol": 5}}, "with pure p spin": {"all_electron_a_in_HSE06_MHz": 83.2, "VASP's_error_percent": {"HSE06": 5, "r²SCAN": 40, "PBEsol": 19}}, "VASP's_error_in_b_in_HSE06_percent": 3}}}, "about_the_shells": "No symmetry was imposed on the runs. The approximate point group has those of the crystal's operations that keep the nearby atoms within 0.07 Å (0.2 Å in a flexible network, if its bonds match), and the main spins and their couplings within 15%, in HSE06 or on a mesh if one was run. Spins and tensors are averaged over it, since the supercell and its k-point often have less symmetry than the defect. Where they split like nuclei by more than that, the group found is too low. A shell is the nuclei of one element that lie about as far from the defect's middle and whose principal values match within about 5% of the largest, by symmetry or by chance. Its values are their mean, and its place, neighbours and axis are those of one of them. Only the defect's own atoms, those with the most spin and the most strongly coupled are given, and none that lies nearly as close to the defect's image in the next cell. The values are for one frozen structure, whose spin can be gathered on fewer atoms than ESR finds. A real centre that hops or tunnels between like distortions shows their average, and one on another of the host's sites may differ.", "approximate_point_group": "C3v", "shells": [{"nucleus": "¹⁰¹Ru", "count": 1, "role": "the defect's own and the one with the most spin in HSE06", "place_Å": "0.00 0.00 0.00", "neighbours": "12 C at 1.81 to 2.58 Å", "spin_on_each_atom": {"HSE06": 0.318, "DD-PBE0": 0.301, "r²SCAN": 0.264, "PBEsol": 0.236}, "spin_in_its_sphere_in_HSE06": {"s": 0.002, "p": 0.068, "d": 0.223, "f": -0.001}, "isotropic_a_MHz": {"HSE06": -9.24, "DD-PBE0": -9.08, "r²SCAN": -0.63, "PBEsol": -11.2}, "core's_part_of_a_in_HSE06_MHz": 7.87, "axial_b_MHz": {"HSE06": -50.9, "DD-PBE0": -48.8, "r²SCAN": -43.7, "PBEsol": -41.2}, "principal_values_in_HSE06_MHz": [-111, 41.7, 41.7], "axis_of_b_in_HSE06": "0.58 -0.58 0.58", "quadrupole_coupling_eQVzz/h_MHz": {"HSE06": -331, "DD-PBE0": -319, "r²SCAN": -288, "PBEsol": -270}, "η_in_HSE06": 0.0}, {"nucleus": "¹³C", "count": 1, "place_Å": "-1.05 1.05 -1.04", "from_the_nearest_atom_with_the_most_spin_Å": 1.81, "neighbours": "3 C at 1.49 to 1.50 Å and 1 Ru at 1.81 Å", "spin_on_each_atom": {"HSE06": 0.221, "DD-PBE0": 0.217, "r²SCAN": 0.219, "PBEsol": 0.194}, "spin_in_its_sphere_in_HSE06": {"s": 0.012, "p": 0.134}, "isotropic_a_MHz": {"HSE06": 56.1, "DD-PBE0": 57.1, "r²SCAN": 79.8, "PBEsol": 63.2}, "core's_part_of_a_in_HSE06_MHz": -31.2, "axial_b_MHz": {"HSE06": 27.6, "DD-PBE0": 27.0, "r²SCAN": 28.3, "PBEsol": 23.4}, "principal_values_in_HSE06_MHz": [111, 28.5, 28.5], "axis_of_b_in_HSE06": "0.58 -0.58 0.58"}, {"nucleus": "¹³C", "count": 3, "place_Å": "-2.63 0.80 -2.63", "from_the_nearest_atom_with_the_most_spin_Å": 3.8, "neighbours": "4 C at 1.52 to 1.55 Å", "spin_on_each_atom": {"HSE06": 0.024, "DD-PBE0": 0.024, "r²SCAN": 0.025, "PBEsol": 0.025}, "spin_in_its_sphere_in_HSE06": {"s": 0.006, "p": 0.011}, "isotropic_a_MHz": {"HSE06": 43.2, "DD-PBE0": 44.2, "r²SCAN": 50.2, "PBEsol": 48.5}, "core's_part_of_a_in_HSE06_MHz": -1.33, "axial_b_MHz": {"HSE06": 2.19, "DD-PBE0": 2.18, "r²SCAN": 2.18, "PBEsol": 2.0}, "principal_values_in_HSE06_MHz": [47.6, 41.2, 40.9], "axis_of_b_in_HSE06": "0.58 -0.56 0.58"}, {"nucleus": "¹³C", "count": 3, "place_Å": "2.79 -2.79 -0.80", "from_the_nearest_atom_with_the_most_spin_Å": 4.03, "neighbours": "4 C at 1.52 to 1.55 Å", "spin_on_each_atom": {"HSE06": 0.01, "DD-PBE0": 0.01, "r²SCAN": 0.011, "PBEsol": 0.01}, "spin_in_its_sphere_in_HSE06": {"s": 0.002, "p": 0.005}, "isotropic_a_MHz": {"HSE06": 17.9, "DD-PBE0": 18.3, "r²SCAN": 18.9, "PBEsol": 18.0}, "core's_part_of_a_in_HSE06_MHz": -0.82, "axial_b_MHz": {"HSE06": 1.18, "DD-PBE0": 1.16, "r²SCAN": 1.15, "PBEsol": 1.02}, "principal_values_in_HSE06_MHz": [20.2, 16.7, 16.6], "axis_of_b_in_HSE06": "-0.61 0.61 0.51"}, {"nucleus": "¹³C", "count": 3, "place_Å": "1.91 -1.91 0.08", "from_the_nearest_atom_with_the_most_spin_Å": 2.7, "neighbours": "4 C at 1.49 to 1.55 Å", "spin_on_each_atom": {"HSE06": 0.019, "DD-PBE0": 0.019, "r²SCAN": 0.017, "PBEsol": 0.017}, "spin_in_its_sphere_in_HSE06": {"s": 0.002, "p": 0.004}, "isotropic_a_MHz": {"HSE06": 14.1, "DD-PBE0": 13.5, "r²SCAN": 12.4, "PBEsol": 10.8}, "core's_part_of_a_in_HSE06_MHz": -0.48, "axial_b_MHz": {"HSE06": 1.33, "DD-PBE0": 1.28, "r²SCAN": 1.22, "PBEsol": 1.11}, "principal_values_in_HSE06_MHz": [16.8, 12.9, 12.7], "axis_of_b_in_HSE06": "0.53 -0.53 0.65"}, {"nucleus": "¹³C", "count": 3, "place_Å": "-1.75 -0.07 -1.75", "from_the_nearest_atom_with_the_most_spin_Å": 2.47, "neighbours": "4 C at 1.50 to 1.56 Å and 1 Ru at 2.47 Å", "spin_on_each_atom": {"HSE06": 0.008, "DD-PBE0": 0.01, "r²SCAN": 0.009, "PBEsol": 0.014}, "spin_in_its_sphere_in_HSE06": {"s": -0.002, "p": -0.007}, "isotropic_a_MHz": {"HSE06": -9.97, "DD-PBE0": -8.63, "r²SCAN": -8.42, "PBEsol": -5.28}, "core's_part_of_a_in_HSE06_MHz": 1.56, "axial_b_MHz": {"HSE06": -0.7, "DD-PBE0": -0.76, "r²SCAN": -0.81, "PBEsol": -0.87}, "principal_values_in_HSE06_MHz": [-11.4, -9.52, -9.02], "axis_of_b_in_HSE06": "0.71 0.00 -0.71"}, {"nucleus": "¹³C", "count": 3, "place_Å": "2.77 -0.98 0.98", "from_the_nearest_atom_with_the_most_spin_Å": 3.1, "neighbours": "4 C at 1.54 to 1.56 Å", "spin_on_each_atom": {"HSE06": 0.004, "DD-PBE0": 0.004, "r²SCAN": 0.004, "PBEsol": 0.004}, "spin_in_its_sphere_in_HSE06": {"s": 0.001, "p": 0.001}, "isotropic_a_MHz": {"HSE06": 9.05, "DD-PBE0": 9.3, "r²SCAN": 9.61, "PBEsol": 9.77}, "core's_part_of_a_in_HSE06_MHz": 0.02, "axial_b_MHz": {"HSE06": 0.55, "DD-PBE0": 0.53, "r²SCAN": 0.49, "PBEsol": 0.45}, "principal_values_in_HSE06_MHz": [10.2, 8.56, 8.44], "axis_of_b_in_HSE06": "0.99 -0.11 0.11"}, {"nucleus": "¹³C", "count": 3, "place_Å": "1.13 -1.13 -0.91", "from_the_nearest_atom_with_the_most_spin_Å": 1.83, "neighbours": "3 C at 1.49 to 1.51 Å and 1 Ru at 1.83 Å", "spin_on_each_atom": {"HSE06": 0.027, "DD-PBE0": 0.028, "r²SCAN": 0.027, "PBEsol": 0.028}, "spin_in_its_sphere_in_HSE06": {"p": 0.005}, "isotropic_a_MHz": {"HSE06": -2.84, "DD-PBE0": -2.08, "r²SCAN": 1.08, "PBEsol": 1.28}, "core's_part_of_a_in_HSE06_MHz": -1.28, "axial_b_MHz": {"HSE06": 2.09, "DD-PBE0": 2.15, "r²SCAN": 2.27, "PBEsol": 2.26}, "principal_values_in_HSE06_MHz": [-5.46, -4.38, 1.34], "axis_of_b_in_HSE06": "0.68 -0.68 -0.25"}], "agreement_between_methods": {"about": "Each is against HSE06. The overlap is 1 − Σ|s − s′|/Σ(|s| + |s′|) over all atoms, and is 1 where their spins are the same. The counts and the mean are over the shells above that have a principal value of 5 MHz or more in HSE06, and the mean is of the changes' sizes, in the principal value whose axis lies nearest to that of HSE06's largest.", "DD-PBE0": {"overlap_of_the_atoms'_spins": 0.98, "shells_with_the_same_sign_of_a": "8 of 8", "same_strongest_shell": true, "mean_change_in_the_largest_principal_value_percent": 5}, "r²SCAN": {"overlap_of_the_atoms'_spins": 0.93, "shells_with_the_same_sign_of_a": "7 of 8", "same_strongest_shell": true, "mean_change_in_the_largest_principal_value_percent": 20}, "PBEsol": {"overlap_of_the_atoms'_spins": 0.88, "shells_with_the_same_sign_of_a": "7 of 8", "same_strongest_shell": true, "mean_change_in_the_largest_principal_value_percent": 21}}, "host_crystal": {"space_group": "Fd-3m", "primitive_cell_Å": ["0.0000 1.7799 -1.7799", "-1.7799 -1.7799 0.0000", "0.0000 1.7799 1.7799"], "supercell_matrix": [[-3, 0, 3], [-3, 0, -3], [-3, -6, -3]], "nearest_image_Å": 10.7}, "run_times": ["a rough start in PBEsol or PBEsol+U, an HSE06 relaxation, and the couplings in HSE06 and then in the three other methods, in VASP (216 atoms): 4,733 s on 16 vCPUs (Intel Xeon)."]}